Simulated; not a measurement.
{"formula": "Ca11Sb10", "space_group": "I4/mmm", "property": "relaxed structure and formation energy", "method": {"name": "r²SCAN+rVV10", "program": "dft", "known_error": "On compounds with a large volume per atom in our tests, it missed measured formation enthalpies by 0.06 eV per atom and volumes by 1.7% on average. Its competing phases and elements may have used any of our builds. Put on one zero, their energies agreed within 0.13 meV per atom in nine of ten, but about one magnetic run in fifty ended in another state."}, "notes": ["A learned potential took the relaxation's first steps, and DFT finished it. No distortion of lower symmetry was looked for, except any that an order of spins or orbitals brings, so the crystal may be unstable against one.", "The values with spin–orbit coupling rest on a further run, with no atom moved. All the others leave it out.", "The hull is built from a list of measured and predicted phases of these elements, in the same method. Most of those were relaxed by a learned potential and then loosely by DFT, which in a few left the potential's cell as it was.", "The states at the Fermi level are averaged over about 0.1 eV.", "A label such as Ca1 counts that element's sites, in the structure's order.", "The formation energy is relative to fcc Ca and rhombohedral Sb.", "A real form can lie above another if it is made at high pressure or temperature. DFT can also misrank two forms, as r²SCAN puts rutile above anatase, and hcp Co above bcc."], "structure": {"cell": {"a": 11.94, "c": 17.297}, "sites": [["Ca", "4e", 0, 0, 0.3359], ["Ca", "8h", 0.1644, 0.1644, 0], ["Ca", "16n", 0, 0.2517, 0.189], ["Ca", "16n", 0, 0.3389, 0.3965], ["Sb", "4d", 0, 0.5, 0.25], ["Sb", "4e", 0, 0, 0.1282], ["Sb", "8h", 0.3752, 0.3752, 0], ["Sb", "8i", 0.3484, 0, 0], ["Sb", "16m", 0.2069, 0.2069, 0.3237]], "relaxed_in": "r²SCAN+rVV10", "before_relaxation": {"source": "a calculated one from the Materials Project", "space_group": "I4/mmm", "cell": {"a": 12.018, "c": 17.247}, "sites": [["Ca", "4e", 0, 0, 0.3349], ["Ca", "8h", 0.1646, 0.1646, 0], ["Ca", "16n", 0, 0.2517, 0.1892], ["Ca", "16n", 0, 0.3394, 0.3967], ["Sb", "4d", 0, 0.5, 0.25], ["Sb", "4e", 0, 0, 0.1285], ["Sb", "8h", 0.3734, 0.3734, 0], ["Sb", "8i", 0.3482, 0, 0], ["Sb", "16m", 0.206, 0.206, 0.3251]]}}, "values": {"formation_energy_eV_per_atom": -1.126, "energy_above_hull_meV_per_atom": 11, "cohesive_energy_eV_per_atom": 3.62, "band_gap_eV": 0.0, "states_at_fermi_level_per_eV_per_atom": 0.25, "unenhanced_sommerfeld_coefficient_mJ_per_K2_per_mol_of_atoms": 0.58, "density_g_per_cm3": 4.47, "volume_Å3_per_atom": 29.35, "magnetic_order": "none", "list_of_orders": [{"order": "parallel spins", "energy_meV_per_magnetic_atom": -2.8}, {"order": "no moments", "energy_meV_per_magnetic_atom": 0}], "formation_energy_with_spin_orbit_eV_per_atom": -1.128, "band_gap_with_spin_orbit_eV": 0.0, "states_at_fermi_level_with_spin_orbit_per_eV_per_atom": 0.19, "dimensions_of_bonding": 3, "is_polar": false, "nearest_neighbours_Å": {"Sb–Sb": 2.94, "Ca–Sb": 2.95}, "neighbours": {"Ca1": "9 Sb (4 at 3.50, 4 at 3.54 and 1 at 3.59 Å) and 4 Ca at 3.94 Å", "Ca2": "7 Sb (2 at 2.95 and 5 at 3.55 to 3.74 Å, the nearest two 174° apart) and 6 Ca (2 at 3.93 and 4 at 3.95 Å)", "Ca3": "7 Sb at 3.15 to 3.54 Å and 6 Ca at 3.74 to 3.95 Å", "Ca4": "7 Sb (1 at 3.18, 4 at 3.19 and 2 at 3.46 Å) and 5 Ca at 3.58 to 3.85 Å", "Sb1": "8 Ca (4 at 3.15 and 4 at 3.18 Å) [triangular dodecahedron]", "Sb2": "9 Ca (4 at 3.18, 4 at 3.55 and 1 at 3.59 Å)", "Sb3": "4 Sb (2 at 2.98 and 2 at 3.35 Å, the nearest two 90° apart) and 7 Ca (4 at 3.46, 2 at 3.54 and 1 at 3.56 Å)", "Sb4": "8 Ca (2 at 2.95, 4 at 3.19 and 2 at 3.47 Å)", "Sb5": "2 Sb at 2.94 and 3.35 Å and 8 Ca at 3.19 to 3.74 Å"}, "lowest_mixture_of_other_formulas": [{"formula": "CaSb", "space_group": "P-62m", "share_of_atoms": 0.571, "formation_energy_eV_per_atom": -1.09, "structure_is_by_analogy": true}, {"formula": "Ca5Sb4", "space_group": "Cmce", "share_of_atoms": 0.429, "formation_energy_eV_per_atom": -1.19, "structure_is_by_analogy": true}], "energy_above_that_mixture_meV_per_atom": 7}, "notes_on_the_results": {"notes": ["The crystal lies 11 meV per atom above another structure of this formula, one built by analogy with a form of Ba₁₁Sb₁₀, in space group Immm. That structure has a formation energy of −1.137 eV per atom and 29.4 Å³ per atom, and is listed with 42 atoms in its primitive cell. On its own mesh of k-points, that structure's gap is zero in r²SCAN+rVV10.", "The relaxed crystal is itself among the listed phases, one from the Materials Project, and the Materials Project or the COD lists a sample in its space group.", "This is the lowest state found from five collinear starts. The list's distances and energies, per magnetic atom, are from rougher runs with fewer k-points, on the structure relaxed from parallel spins. With the two compared states relaxed and with the full k-points, the lowest of them loses its moments. The atoms that count as magnetic here are 1/5 of the Sb."]}, "run_times": {"relaxation_and_ground_state": ["The learned potential PET-MAD, first guess at the structure, which DFT may not use (42 atoms): 16 s on 4 vCPUs (AMD EPYC).", "r²SCAN+rVV10 single point, 11 runs: from 12 s (42 atoms, 3×3×3 k-mesh, light settings) to 2.4 min (84 atoms, 32 k-points, spin-polarised, light settings) on 16 vCPUs (AMD EPYC), summing to 10 min.", "r²SCAN+rVV10 relaxation (42 atoms, 75 k-points, 6 steps): 50 s on 16 vCPUs (AMD EPYC).", "r²SCAN+rVV10 single point with band energies (42 atoms, 75 k-points, bands at 42 k-points): 61 s on 16 vCPUs (AMD EPYC).", "r²SCAN+rVV10 single point with density of states (42 atoms, 16 k-points, 128-point k-mesh for the density of states): 27 s on 16 vCPUs (AMD EPYC).", "r²SCAN+rVV10+SOC single point with density of states (42 atoms, 16 k-points, 128-point k-mesh for the density of states): 1.9 min on 16 vCPUs (AMD EPYC).", "Together these used 3.8 vCPU-hours."]}}